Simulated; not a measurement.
{"formula": "ThO2", "space_group": "Fm-3m", "property": "relaxed structure and ground state", "method": {"name": "BEEF-vdW", "program": "VASP 6.6.1", "in_general": "The crystal is relaxed with density functional theory in VASP, a plane-wave PAW code, using BEEF-vdW, a nonlocal van der Waals functional that was trained on molecules, solids and surfaces, with spin. DFT starts from a learned potential's guess (PET-MAD or PET-OMat) where that lies near the starting structure, and from the starting structure too where the guess goes far. A few collinear magnetic orders are tried wherever a moment survives, and the relaxation keeps the starting symmetry unless such an order lowers it. All this is at 0 K, for perfectly ordered crystals, without zero-point energy, spin–orbit coupling or a Hubbard U. VASP gives the energies, forces and stresses, and our own optimiser moves the atoms and the cell, with the stress corrected for the finite cutoff."}, "notes": ["Thorium has no stable isotope, so this crystal is radioactive."], "values": {"volume_Å3_per_atom": 14.95, "density_g_per_cm3": 9.78, "formation_energy_eV_per_atom": -3.919, "band_gap_eV": 4.41, "least_direct_gap_eV": 4.48, "magnetic_order": "none"}, "structure": {"cell": {"a": 5.64}, "sites": [["Th", "4a", 0, 0, 0], ["O", "8c", 0.25, 0.25, 0.25]], "relaxed_in": "BEEF-vdW", "starting_structure": "a measured one from the Crystallography Open Database", "before_relaxation": {"space_group": "Fm-3m", "cell": {"a": 5.592}, "sites": [["Th", "4a", 0, 0, 0], ["O", "8c", 0.25, 0.25, 0.25]]}}, "measured": ["Measured at an unlisted temperature: a = 5.592 Å (Hund and Dürrwächter, Zeitschrift für anorganische und allgemeine Chemie 265, 67, 1951; COD 1541590). The relaxed volume is 2.6% larger."], "notes_on_the_results": {"notes": ["Relaxed ThO₂: space group Fm-3m, 3 atoms in the primitive cell, 14.95 Å³ per atom, 9.78 g/cm³", "Neighbours: Th has 8 O at 2.44 Å [ThO₈ cube]. O has 4 Th at 2.44 Å. The shortest Th–Th distance is 3.99 Å.", "Formation energy: −3.919 eV per atom, from fcc Th (space group Fm-3m) and O₂ molecules.", "Magnetism: no moments survive from a start with parallel spins.", "Band gap (BEEF-vdW): 4.41 eV, indirect, from a point near k = (0.52, 0.52, 0) to a point near k = (0.65, 0.65, 0.04). At their nearest, the two edges' k-points lie 0.21 Å⁻¹ apart. The least direct gap is 4.48 eV, at a point near k = (0.6, 0.6, 0). Here k is in the reciprocal axes of the conventional cell."]}, "run_times": {"this_calculation": ["VASP, BEEF-vdW single point, 2 runs (3 atoms): 18 s (5×5×5 k-mesh, spin-polarised, light settings) and 21 s (432 k-points) on 16 vCPUs (Intel Xeon).", "The learned potential PET-OMat, finite-difference Hessian to precondition DFT's relaxation (3 atoms): 7 s on 4 vCPUs (Intel Xeon).", "VASP, BEEF-vdW relaxation (3 atoms, 5×5×5 k-mesh, 3 steps): 37 s on 16 vCPUs (Intel Xeon).", "VASP, BEEF-vdW single point with band energies (3 atoms, 6×6×6 k-mesh, bands at 111 k-points): 38 s on 16 vCPUs (Intel Xeon).", "Together these used 31 vCPU-minutes."]}}